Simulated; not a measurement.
{"formula": "WSe2", "space_group": "P6_3/mmc", "property": "a dopant's or impurity's charge states, levels and formation energy", "of": {"defect": "Co on W's site"}, "series": ["Guests on W's site in WSe2 (P6_3/mmc)", "Co on W's site in different crystals"], "results": {"r²SCAN+rVV10": {"method": {"name": "r²SCAN+rVV10 supercell at one k-point, searched from several starting structures in PBEsol, corrected for its size, and set against HSE06's band edges, with the energies of the states that are stable or nearly so from a larger supercell of 114 atoms at four k-points", "program": "VASP 6.6.1 for the supercells and the alignment of the band edges, and our DFT code for the host's permittivities, gap in HSE06 and competing phases, with our own scripts for the search, the relaxations and the size correction", "known_error": "As it's run here, against 45 measured levels of 3d metals on a site (19 in Si or Ge), this method was 0.21 eV off on average, or 17% of the gap (101% at worst), and mostly too high, where guessing mid-gap is 24% off. Any that it didn't find in the gap (8) count as at its edge. That missed our pass mark, since it often mistook the change from one guest to another. As it's run here, 30 levels of 3d metals were 0.19 eV from measured ones on average, or 22% of their mean depth, and mostly too high. Any that it didn't find in the gap (1) count as at its edge. The tests of the method as it's run here weren't blind: the calculation, and our rules for which values count, were refined after results on those cases had been seen, though nothing was fitted to them. With earlier builds and no larger supercell, a blind test passed our mark on 28 levels of Ti to Cu, nearly all in tetrahedral semiconductors, whose depths were 0.18 eV from measured ones on average (21% of the mean depth), though both in gaps of over 3.5 eV were 0.8 eV too high. Formation energies were checked only for 8 interstitial 3d metals in Si, and were 0.43 eV (16%) from measured ones on average, and mostly too low.", "formation_energies": "They are VASP's, all raised by 0.04 eV, which is our DFT code's difference from it on single points at a charge of 0, each with its own elements. That is because VASP's PAW files here are lighter."}, "values": {"host_band_gap_in_HSE06_eV": 1.5, "stable_charges": [1, 0, -1, -2], "transition_levels": [{"charges": "+1/0", "above_valence_band_eV": 0.16, "below_conduction_band_eV": 1.34}, {"charges": "0/-1", "above_valence_band_eV": 0.76, "below_conduction_band_eV": 0.74}, {"charges": "-1/-2", "above_valence_band_eV": 0.99, "below_conduction_band_eV": 0.51}], "formation_energy_with_fermi_level_at_valence_band_top_eV": {"+2": 2.48, "+1": 2.28, "0": 2.44, "-1": 3.2, "-2": 4.19, "-3": 6.0}, "formation_energy_with_fermi_level_in_mid_gap_eV": 2.44, "growth_for_these_energies": {"favours_the_defect": "most", "chemical_potentials_from_elements_at_0_K_eV": {"Co": -0.26, "W": -0.95}, "in_equilibrium_with": ["solid CoSe₂ from the Materials Project"]}, "capture_of_a_carrier": {"check_of_the_relaxation_energy": {"method": "r²SCAN+rVV10 in VASP, on its own structures, corrected for each cell's size", "in_the_first_supercell_at_one_k_point_eV": 0.07, "in_114_atoms_with_four_k_points_eV": 0.11}, "charge_before": -1, "captures": "hole", "zero_phonon_line_eV": 0.76, "relaxation_energy_eV": 0.07, "mean_phonon_energy_meV": null, "huang_rhys_factor": null, "classical_barrier_to_nonradiative_capture_eV": null, "emission_peak_if_radiative_eV": 0.69, "emission_width_at_300_K_eV": 0.14}}, "bader_charges": {"method": "Bader's partition of r²SCAN+rVV10's density in our DFT code, on VASP's structures and spins, in units of e. They are usually much smaller than formal charges.", "by_the_cell's_charge": {"+1": {"guest": 0.48, "atom_that_it_replaces": 1.17, "nearest_neighbours": [{"element": "Se", "count": 6, "mean_charge": -0.44, "in_the_perfect_crystal": -0.59}]}, "0": {"guest": 0.59, "atom_that_it_replaces": 1.17, "nearest_neighbours": [{"element": "Se", "count": 6, "mean_charge": -0.52, "in_the_perfect_crystal": -0.59}]}, "−1": {"guest": 0.65, "atom_that_it_replaces": 1.17, "nearest_neighbours": [{"element": "Se", "count": 6, "mean_charge": -0.57, "in_the_perfect_crystal": -0.59}]}, "−2": {"guest": 0.75, "atom_that_it_replaces": 1.17, "nearest_neighbours": [{"element": "Se", "count": 6, "mean_charge": -0.64, "in_the_perfect_crystal": -0.59}]}}}, "second_code": {"method": "Our DFT code repeated the stable states in r²SCAN+rVV10 as single points on VASP's structures and spins, with its own PAW files and its own energies of the elements. It then searched each for a lower electronic state, with the spin free and the atoms held. The structures, the band edges, any change in a larger supercell and any hydrogen-like estimate are taken from the first calculation, so those aren't checked.", "levels_above_valence_band": {"(+1/0)": {"VASP_eV": 0.16, "dft_eV": 0.14, "difference_as_percent_of_the_gap": -1.1}, "(0/−1)": {"VASP_eV": 0.76, "dft_eV": 0.77, "difference_as_percent_of_the_gap": 0.5}, "(−1/−2)": {"VASP_eV": 0.99, "dft_eV": 0.99, "difference_as_percent_of_the_gap": -0.1}}, "formation_energy_from_the_elements_in_mid_gap": {"VASP_eV": 3.11, "dft_eV": 3.14, "difference_as_percent": 1.1}, "search_by_charge": {"+1": "It found no state more than 0.05 eV lower.", "0": "It found no state more than 0.05 eV lower.", "−1": "It found no state more than 0.05 eV lower.", "−2": "It found no state more than 0.05 eV lower."}}}, "HSE06": {"method": {"name": "HSE06 supercell at one k-point, with the atoms relaxed from where r²SCAN+rVV10 left them after a search in PBEsol, and also from where the other hybrid did, and corrected for its size, with r²SCAN+rVV10's changes of energy in a larger supercell of 114 atoms at four k-points", "program": "Our DFT code, after the semilocal runs in VASP 6.6.1, with our own scripts for the search, the relaxations and the size correction", "known_error": "As it's run here, against 45 measured levels of 3d metals on a site (19 in Si or Ge), this method was 0.18 eV off on average, or 16% of the gap (101% at worst), where guessing mid-gap is 24% off. Any that it didn't find in the gap (7) count as at its edge. That missed our pass mark, since it often mistook the change from one guest to another. As it's run here, 30 levels of 3d metals were 0.18 eV from measured ones on average, or 21% of their mean depth. Any that it didn't find in the gap (5) count as at its edge. The tests of the method as it's run here weren't blind: the calculation, and our rules for which values count, were refined after results on those cases had been seen, though nothing was fitted to them."}, "values": {"host_band_gap_eV": 1.51, "stable_charges": [0, -1, -2], "transition_levels": [{"charges": "0/-1", "above_valence_band_eV": 0.68, "below_conduction_band_eV": 0.84}, {"charges": "-1/-2", "above_valence_band_eV": 0.74, "below_conduction_band_eV": 0.77}], "capture_of_a_carrier": {"check_of_the_relaxation_energy": {"method": "r²SCAN+rVV10 in VASP, on its own structures, corrected for each cell's size", "in_the_first_supercell_at_one_k_point_eV": 0.16, "in_114_atoms_with_four_k_points_eV": 0.17}, "charge_before": -1, "captures": "electron", "zero_phonon_line_eV": 0.77, "relaxation_energy_eV": 0.15, "mean_phonon_energy_meV": 27, "huang_rhys_factor": 5.5, "classical_barrier_to_nonradiative_capture_eV": 0.64, "emission_peak_if_radiative_eV": 0.62, "emission_width_at_300_K_eV": 0.22}}}, "DD-RSH-CAM": {"method": {"name": "DD-RSH-CAM supercell at one k-point, with the atoms relaxed from where r²SCAN+rVV10 left them after a search in PBEsol, and also from where the other hybrid did, and corrected for its size, with r²SCAN+rVV10's changes of energy in a larger supercell of 114 atoms at four k-points", "program": "Our DFT code, after the semilocal runs in VASP 6.6.1, with our own scripts for the search, the relaxations and the size correction", "known_error": "As it's run here, against 42 measured levels of 3d metals on a site (19 in Si or Ge), this method was 0.23 eV off on average, or 19% of the gap (89% at worst), where guessing mid-gap is 24% off. Any that it didn't find in the gap (7) count as at its edge. That missed our pass mark, since it often mistook the change from one guest to another. It gave no value for 3 more. As it's run here, 27 levels of 3d metals were 0.44 eV from measured ones on average, or 51% of their mean depth. We count that as a miss. Any that it didn't find in the gap (7) count as at its edge. It gave no value for 3 more, which may be the harder ones. The tests of the method as it's run here weren't blind: the calculation, and our rules for which values count, were refined after results on those cases had been seen, though nothing was fitted to them."}, "values": {"host_band_gap_eV": 1.51, "stable_charges": [0, -1, -2, -3], "transition_levels": [{"charges": "0/-1", "above_valence_band_eV": 0.53, "below_conduction_band_eV": 0.98}, {"charges": "-1/-2", "above_valence_band_eV": 0.83, "below_conduction_band_eV": 0.68}, {"charges": "-2/-3", "above_valence_band_eV": 1.5, "below_conduction_band_eV": 0.01}], "capture_of_a_carrier": {"check_of_the_relaxation_energy": {"method": "r²SCAN+rVV10 in VASP, on its own structures, corrected for each cell's size", "in_the_first_supercell_at_one_k_point_eV": 0.04, "in_114_atoms_with_four_k_points_eV": 0.01}, "charge_before": -2, "captures": "hole", "zero_phonon_line_eV": 0.83, "relaxation_energy_eV": 0.03, "mean_phonon_energy_meV": null, "huang_rhys_factor": null, "classical_barrier_to_nonradiative_capture_eV": null, "emission_peak_if_radiative_eV": 0.8, "emission_width_at_300_K_eV": 0.09}}}}, "agreement": "The functionals r²SCAN+rVV10, HSE06 and DD-RSH-CAM agree that this defect can turn negative (an acceptor level), but not on whether it can also turn positive (a donor level): in r²SCAN+rVV10 it is stable at a charge of +1, 0, −1 and −2; in HSE06 at 0, −1 and −2; in DD-RSH-CAM at 0, −1, −2 and −3. A level counts here however deep it is, and needn't dope the crystal. Of the levels that can be compared, (−1/−2) differs most: r²SCAN+rVV10, HSE06 and DD-RSH-CAM put it 66%, 49% and 55% of the way up their gaps, and differ by 17% of the gap. These results aren't independent: the hybrids start from r²SCAN+rVV10's structures and spins, or from each other's, and try no other charge, and r²SCAN+rVV10 takes HSE06's band edges. At a charge of +1 their spins differ, with a net moment of 0 μB in r²SCAN+rVV10, 2 μB in HSE06 and 2 μB in DD-RSH-CAM.", "formation_energy_from_the_elements_in_mid_gap": {"about": "The guest comes from its element at 0 K, and any atom that it replaces returns to its own, so no compound limits their chemical potentials. The Fermi level is in the middle of HSE06's gap, and each method has its own lowest charge there. The elements have r²SCAN's structures and magnetic orders in each method, but for weak moments and moves worth under 0.05 eV, and any change that r²SCAN found in a larger supercell is added in each. Unless it's noted otherwise, the r²SCAN and rev-vdW-DF2 values are VASP's, shifted by our DFT code's difference from it on single points in r²SCAN. The HSE06 value comes from the same code and supercells as its levels, with no dispersion forces. The rev-vdW-DF2 value comes from single points in VASP on r²SCAN's structures and spins, at each charge within 0.5 eV of the lowest in r²SCAN. HSE06's and rev-vdW-DF2's formation energies haven't been checked against measurements. The charge in mid-gap is 0 in r²SCAN+rVV10, −2 in HSE06, 0 in rev-vdW-DF2. HSE06's value rests on elemental Co and W, and a hybrid is poorly suited to a magnetic metal.", "r²SCAN+rVV10": {"program": "VASP, shifted towards our DFT code", "charge": 0, "energy_eV": 3.14}, "HSE06": {"program": "our DFT code", "charge": -2, "energy_eV": 3.11, "by_charge_with_fermi_level_at_valence_band_top_eV": {"0": 3.21, "−1": 3.88, "−2": 4.62}}, "rev-vdW-DF2": {"program": "VASP, shifted towards our DFT code", "charge": 0, "energy_eV": 2.95}, "agreement": {"on_the_sign": "they agree", "spread_eV": 0.19, "spread_as_percent_of_the_mean_size": 6}}, "explaining_quantities": {"about": "These are for the first supercell, and the charges that came out stable, except those whose energy is only an estimate. Each functional relaxes from the last one's structure, and stops once it's predicted to gain under 8 meV more (16 in r²SCAN, after its first step), so distances may be a few hundredths of an Å off its own minimum, or still the last one's. One k-point can split bonds that should be equal, by as much as 6% for a soft centre in a narrow gap, and so a splitting of that size doesn't show a real distortion. A guest's move off its site may be false too. Orbitals are Kohn–Sham ones at the supercell's one k-point, which misses the band edges, and count from that functional's own valence-band top with no correction for the cell's charge, so they aren't transition levels. The nearest atoms needn't all be bonded.", "host_band_edges_on_r²SCAN+rVV10's_structure_with_the_mean_potentials_aligned": {"r²SCAN+rVV10": {"valence_band_top_eV": 0.0, "conduction_band_bottom_eV": 1.12}, "HSE06": {"valence_band_top_eV": -0.2, "conduction_band_bottom_eV": 1.3}}, "host_static_permittivity_in_r²SCAN_principal_values": [6.3, 14.6, 14.6], "r²SCAN+rVV10": {"moments_and_shares": "within VASP's atomic spheres", "nearest_atoms_of_the_replaced_atom_Å": {"Se": [2.52, 2.52, 2.53, 2.53, 2.53, 2.53]}, "by_charge": {"+1": {"no_atom_moved_in_this_functional": true, "nearest_atoms_Å": {"Se": [2.38, 2.39, 2.39, 2.39, 2.42, 2.42]}, "guest_off_its_site_Å": 0.16, "largest_move_of_a_host_atom_Å": 0.22, "the_cell's_moment_μB": 0, "highest_filled_orbital": {"eV": -0.23, "percent_on_the_guest": 8}, "lowest_empty_orbital": {"eV": 0.21, "percent_on_the_guest": 13}}, "0": {"nearest_atoms_Å": {"Se": [2.37, 2.37, 2.4, 2.41, 2.57, 2.68]}, "guest_off_its_site_Å": 0.24, "largest_move_of_a_host_atom_Å": 0.14, "the_cell's_moment_μB": 3, "moment_on_the_guest_μB": 1.43, "highest_filled_orbital": {"eV": 0.13, "percent_on_the_guest": 10}, "lowest_empty_orbital": {"eV": 0.55, "percent_on_the_guest": 14}}, "-1": {"no_atom_moved_in_this_functional": true, "nearest_atoms_Å": {"Se": [2.37, 2.37, 2.44, 2.46, 2.55, 2.56]}, "guest_off_its_site_Å": 0.09, "largest_move_of_a_host_atom_Å": 0.11, "the_cell's_moment_μB": 4, "moment_on_the_guest_μB": 1.76, "highest_filled_orbital": {"eV": 0.62, "percent_on_the_guest": 10}, "lowest_empty_orbital": {"eV": 0.96, "percent_on_the_guest": 34}}, "-2": {"no_atom_moved_in_this_functional": true, "nearest_atoms_Å": {"Se": [2.48, 2.49, 2.49, 2.49, 2.5, 2.51]}, "guest_off_its_site_Å": 0.02, "largest_move_of_a_host_atom_Å": 0.05, "the_cell's_moment_μB": 5, "moment_on_the_guest_μB": 2.36, "highest_filled_orbital": {"eV": 0.87, "percent_on_the_guest": 7}, "lowest_empty_orbital": {"eV": 1.36, "percent_on_the_guest": 32}}}}, "HSE06": {"moments_and_shares": "Hirshfeld's and Voronoi's, in our DFT code", "nearest_atoms_of_the_replaced_atom_Å": {"Se": [2.52, 2.52, 2.52, 2.52, 2.52, 2.52]}, "by_charge": {"0": {"nearest_atoms_Å": {"Se": [2.52, 2.52, 2.53, 2.54, 2.54, 2.54]}, "guest_off_its_site_Å": 0.1, "largest_move_of_a_host_atom_Å": 0.12, "the_cell's_moment_μB": 3, "moment_on_the_guest_μB": 2.35, "highest_filled_orbital": {"eV": -0.05, "percent_on_the_guest": 10}, "lowest_empty_orbital": {"eV": 0.72, "percent_on_the_guest": 5}}, "-1": {"nearest_atoms_Å": {"Se": [2.38, 2.38, 2.47, 2.48, 2.58, 2.59]}, "guest_off_its_site_Å": 0.08, "largest_move_of_a_host_atom_Å": 0.1, "the_cell's_moment_μB": 4, "moment_on_the_guest_μB": 2.02, "highest_filled_orbital": {"eV": 0.53, "percent_on_the_guest": 5}, "lowest_empty_orbital": {"eV": 1.17, "percent_on_the_guest": 19}}, "-2": {"nearest_atoms_Å": {"Se": [2.51, 2.51, 2.52, 2.53, 2.53, 2.54]}, "guest_off_its_site_Å": 0.03, "largest_move_of_a_host_atom_Å": 0.08, "the_cell's_moment_μB": 5, "moment_on_the_guest_μB": 2.49, "highest_filled_orbital": {"eV": 0.86, "percent_on_the_guest": 5}, "lowest_empty_orbital": {"eV": 1.72, "percent_on_the_guest": 9}}}}, "DD-RSH-CAM": {"moments_and_shares": "Hirshfeld's and Voronoi's, in our DFT code", "nearest_atoms_of_the_replaced_atom_Å": {"Se": [2.52, 2.52, 2.52, 2.52, 2.52, 2.52]}, "by_charge": {"0": {"nearest_atoms_Å": {"Se": [2.55, 2.56, 2.57, 2.59, 2.59, 2.6]}, "guest_off_its_site_Å": 0.08, "largest_move_of_a_host_atom_Å": 0.16, "the_cell's_moment_μB": 3, "moment_on_the_guest_μB": 2.65, "highest_filled_orbital": {"eV": -0.12, "percent_on_the_guest": 6}, "lowest_empty_orbital": {"eV": 0.7, "percent_on_the_guest": 3}}, "-1": {"nearest_atoms_Å": {"Se": [2.52, 2.52, 2.56, 2.56, 2.6, 2.61]}, "guest_off_its_site_Å": 0.04, "largest_move_of_a_host_atom_Å": 0.11, "the_cell's_moment_μB": 4, "moment_on_the_guest_μB": 2.67, "highest_filled_orbital": {"eV": 0.33, "percent_on_the_guest": 3}, "lowest_empty_orbital": {"eV": 1.08, "percent_on_the_guest": 3}}, "-2": {"nearest_atoms_Å": {"Se": [2.54, 2.54, 2.56, 2.56, 2.56, 2.57]}, "guest_off_its_site_Å": 0.03, "largest_move_of_a_host_atom_Å": 0.11, "the_cell's_moment_μB": 5, "moment_on_the_guest_μB": 2.71, "highest_filled_orbital": {"eV": 0.78, "percent_on_the_guest": 3}, "lowest_empty_orbital": {"eV": 1.59, "percent_on_the_guest": 5}}, "-3": {"nearest_atoms_Å": {"Se": [2.52, 2.52, 2.57, 2.58, 2.58, 2.59]}, "guest_off_its_site_Å": 0.05, "largest_move_of_a_host_atom_Å": 0.12, "the_cell's_moment_μB": 4, "moment_on_the_guest_μB": 2.66, "highest_filled_orbital": {"eV": 1.14, "percent_on_the_guest": 3}, "lowest_empty_orbital": {"eV": 1.83, "percent_on_the_guest": 2}}}}}, "structure": {"host": {"relaxed_in": "r²SCAN+rVV10", "relaxed_by": "our DFT code", "cell": {"a": 3.3, "c": 13.151}, "sites": [["W", "2c", "1/3", "2/3", 0.25], ["Se", "4f", "1/3", "2/3", 0.6234]], "starting_structure": "a measured one from the Crystallography Open Database"}, "defect_in_r²SCAN+rVV10": {"supercell_vectors_Å": [[9.9, 0.0, 0.0], [4.95, 8.574, 0.0], [0.0, 0.0, 13.151]], "the_16_nearest_atoms_from_the_guest_by_charge_Å": {"+1": [["Se", 1.48, -1.05, -1.54], ["Se", -0.16, 1.8, -1.55], ["Se", -0.16, 1.81, 1.56], ["Se", 1.49, -1.05, 1.55], ["Se", -1.64, -0.96, -1.49], ["Se", -1.64, -0.96, 1.5], ["W", 1.53, 2.83, 0.0], ["W", 3.23, -0.11, 0.0], ["W", -1.87, 2.89, 0.0], ["W", 1.57, -3.09, 0.0], ["W", -3.49, -0.05, 0.0], ["W", -1.78, -3.03, 0.0], ["Se", 3.16, 1.81, -1.65], ["Se", 3.16, 1.81, 1.65], ["Se", -3.42, 1.83, -1.67], ["Se", -3.42, 1.83, 1.68]], "0": [["Se", -1.63, -0.69, -1.57], ["Se", -1.61, -0.67, 1.6], ["Se", 1.65, -0.72, -1.58], ["Se", 1.64, -0.71, 1.63], ["Se", -0.02, 2.06, -1.53], ["Se", -0.02, 2.12, 1.65], ["W", -1.7, -2.64, 0.02], ["W", 1.71, -2.64, 0.02], ["W", 3.34, 0.25, 0.03], ["W", -3.36, 0.27, 0.03], ["W", 1.66, 3.13, 0.04], ["W", -1.69, 3.14, 0.04], ["Se", 0.01, -3.55, -1.63], ["Se", 0.01, -3.54, 1.68], ["Se", 3.29, 2.16, -1.63], ["Se", -3.31, 2.16, -1.63]], "-1": [["Se", -1.56, -0.83, 1.57], ["Se", -1.56, -0.84, -1.57], ["Se", 1.65, -0.86, 1.59], ["Se", 1.65, -0.86, -1.6], ["Se", 0.02, 1.98, -1.6], ["Se", 0.02, 1.99, 1.61], ["W", -1.64, -2.83, 0.0], ["W", 1.7, -2.82, 0.0], ["W", -3.32, 0.09, 0.0], ["W", 3.37, 0.07, 0.0], ["W", -1.64, 3.0, 0.0], ["W", 1.68, 3.0, 0.0], ["Se", 0.04, -3.73, 1.66], ["Se", 0.04, -3.74, -1.66], ["Se", -3.26, 2.0, -1.65], ["Se", -3.26, 2.0, 1.66]], "-2": [["Se", -0.02, 1.89, 1.61], ["Se", 1.62, -0.96, -1.62], ["Se", -1.64, -0.95, -1.61], ["Se", -1.64, -0.95, 1.61], ["Se", 1.63, -0.96, 1.63], ["Se", -0.02, 1.91, -1.63], ["W", 1.63, 2.9, 0.0], ["W", 3.33, -0.03, 0.0], ["W", -1.67, 2.9, 0.0], ["W", 1.67, -2.9, 0.0], ["W", -3.36, -0.01, 0.0], ["W", -1.69, -2.91, 0.0], ["Se", 3.27, 1.89, 1.65], ["Se", 3.28, 1.89, -1.65], ["Se", -3.3, 1.9, 1.65], ["Se", -0.01, -3.81, -1.65]]}}}, "notes": {"on all the methods": ["Charges from +3 to −3 were calculated, in a supercell of 54 atoms whose images lie 9.9 Å apart. There, at one mean-value k-point, away from Γ, VASP relaxed 87 defect structures with PBEsol, and then, with r²SCAN+rVV10, the best at each charge that the defect held. A relaxation stops, often at its first step in the second functional, once it is predicted to gain under 4 meV more in the first or 8 meV in the second (16 after its first step), and that gain is counted. One that runs out of steps may have up to 50 meV left. The size correction (after Kumagai and Oba) uses a static permittivity of 6.4 to 14.6 by axis. That correction takes the crystal as uniform, and served for the search's comparisons of sites, structures and spins in PBEsol and r²SCAN+rVV10, and for relaxation energies. For the formation energies and levels it was then replaced, in each functional and supercell, by a like correction for a Gaussian charge in a stack of dielectric slabs, one for each layer, with 0.7 Å of vacuum between them and the same overall permittivities. That includes a dipole across the nearest gap between layers, whose size was matched to the far atoms' potentials. None of the tests against measurements used the slabs. Of the structures in PBEsol, 40 began from random distortions, at charges of +2, +1, 0, −1, −2 and −3. Where PBEsol left other forms near the best there, the lowest few were relaxed in r²SCAN+rVV10 too. That stage found no clearly lower state that is counted. Since the first supercell's size can decide between close structures, one more of them, at a charge of +1, was relaxed in r²SCAN+rVV10 in a larger one too. No clearly lower state came of that.", "Only the nearest neighbours are listed, so longer bonds may be left out.", "Every value leaves out spin–orbit coupling, which in r²SCAN+rVV10 narrows the host's gap by 0.08 eV (7%).", "The host was relaxed with its symmetry kept. On a coarser k-mesh that both codes took, VASP's gap with the supercell's PAW files differs from our DFT code's in HSE06 by +0.019 eV (+1.3%), and in DD-RSH-CAM by +0.040 eV (+2.7%).", "DD-RSH-CAM's share of exact exchange comes from the electronic permittivity in r²SCAN, and wasn't made self-consistent. Fitted to the screening in the random-phase approximation on r²SCAN's bands, its inverse range is 1.36 Å⁻¹.", "The search can still miss a lower structure. In 91 settled defects of a random sample, twelve further random starting structures at each charge that they held lowered the least energy at some Fermi level by over 0.1 eV in 11, in r²SCAN's first supercell. The median of those falls was 0.4 eV (17% of the gap), and the largest 1.9 eV. Counting unstable charges too, 27 of 424 states fell by over 0.1 eV. This record's values include no such further random structures.", "To scale any error here, 0.1 eV is 6.7% of this crystal's gap in HSE06. The tests and other runs of ours that the methods' notes cite mostly used earlier builds of the programs."], "on r²SCAN+rVV10": ["Aligned by the mean electrostatic potential, HSE06's valence-band top lies 0.20 eV below r²SCAN+rVV10's, and its conduction-band bottom 0.18 eV above r²SCAN+rVV10's, whose gap is 1.12 eV with the supercell's settings. Unless it is said below, a deep level stays put while those edges move, so its depth changes by that edge's shift.", "With r²SCAN+rVV10, VASP also relaxed the states that are stable or nearly so in a larger supercell, of 114 atoms whose images lie 14.4 Å apart, and corrected them likewise. That changed their energies by +0.23 eV at +2, +0.40 eV at +1, +0.15 eV at 0, +0.11 eV at −1, −0.07 eV at −2 and −0.15 eV at −3. In that cell they and the perfect crystal were last relaxed with four k-points in place of one, which by itself changed their energies by up to 0.02 eV, except that a state with a trapped or a widely spread carrier kept one, and takes that change from a state without it. The results include those changes, while the structures and the relaxation that follows a capture are the first cell's. Any other charge takes the change of the nearest one that was repeated. Counting from the valence-band top, the first cell alone gave (+1/0) at 0.41 eV; (0/−1) at 0.81 eV; (−1/−2) at 1.16 eV. A still larger cell might move (+1/0), (−1/−2) and the formation energy by up to as much again, either way.", "At a charge of −1, with four unpaired electrons and 48% of the atoms' spin on one Co, it has 6 Se at 2.37 to 2.56 Å, where W had 6 Se at 2.53 Å. At a charge of −2, with five unpaired electrons and 52% of the atoms' spin on one Co, it has 6 Se at 2.48 to 2.51 Å, where W had 6 Se at 2.53 Å. At a charge of 0, with three unpaired electrons and 48% of the atoms' spin on one Co, it has 6 Se at 2.37 to 2.68 Å, where W had 6 Se at 2.53 Å. At a charge of +1, it has 6 Se at 2.38 to 2.42 Å, where W had 6 Se at 2.53 Å.", "At a charge of −1 the defect can capture a hole from the valence-band top, which frees 0.76 eV. The atoms then move, by 2.2 amu^½ Å in mass-weighted distance, and give 0.07 eV to phonons, so the emission peaks at 0.69 eV. They relax too little within the cell for the phonons' energy to be told from noise, but by a classical estimate the band is 0.14 eV wide at half its height at 300 K. As it came, that energy is 15 meV, for a Huang–Rhys factor of 4.8, which is only for information. The two states' parabolas cross 1.7 eV up, which is the classical barrier to capture without light. Any error in HSE06's gap passes into these energies. This isn't the light of a transition within Co's own d or f shells, which wasn't calculated. With so little relaxation the barrier can't be told from noise either. In our tests of an earlier version of this method in GaN, emission peaks were 0.15 to 0.9 eV too low, or 4 to 26% of its gap.", "Each layer's mean position in its plane was held, since in a supercell one defect can make whole layers slide, as it couldn't in a large crystal. Where Co has a partly filled d or f shell, its levels are less sure, since r²SCAN misplaces such a shell. The spin isn't settled, since in the first supercell, with two unpaired electrons the charge of +1 lies only about 0.14 eV higher than with none; and with one unpaired electron the charge of 0 lies only about 0.11 eV higher than with three; and with no unpaired electrons the charge of −1 lies only about 0.04 eV higher than with four; and with one unpaired electron the charge of −2 lies only about 0.11 eV higher than with five.", "At a charge of +2, where it isn't stable, the last carriers may be the band's own, which only so small a cell holds near the defect. The level (+1/0) lies inside r²SCAN's own valence band, and would leave the gap if it moved with that edge to HSE06's. The charge −1 is stable by only 0.12 eV, which is within this method's error, so it may not be stable at all.", "The chemical potentials rest on energies at 0 K in r²SCAN+rVV10, by our DFT code, of the elements, the host and any competing phases, each relaxed within its symmetry and searched for lower magnetic states in small cells. Those phases were picked from lists of known and predicted crystals by earlier calculations and learned potentials' estimates, so one may have been missed. Unmeasured cells that seem to be only the host with a little of the guest weren't counted.", "The formation energy depends only on the difference between the two chemical potentials, and other pairs may give the same."], "on HSE06": ["Our DFT code then relaxed the perfect cell and 16 of the defect's structures in HSE06, on the same lattice but without dispersion forces. The perfect cell's atoms moved by up to 0.01 Å, which gained 0.03 eV, and the defect's structures were given the same moves beforehand. The valence-band top and the gap of 1.51 eV are HSE06's by our DFT code for the crystal's own cell, whose atoms were relaxed likewise, but on a k-mesh and with its symmetry kept. That widened the gap by 0.01 eV.", "At each structure's end our DFT code searched for a lower electronic state, with the net spin free. The atoms were held in that search, so it can miss a state that is lower only once they have moved. For the states that count it found none more than 0.03 eV lower.", "At a charge of +1 the defect was also relaxed from the structure and spin that it has in DD-RSH-CAM, which gave the state that counts, whose gain on relaxing is from there. At a charge of 0 the defect was also relaxed from the structure and spin that it has in DD-RSH-CAM, which gave the state that counts, whose gain on relaxing is from there.", "With r²SCAN+rVV10, VASP also relaxed the states that are stable or nearly so in a larger supercell, of 114 atoms whose images lie 14.4 Å apart, and corrected them likewise. That changed their energies by +0.23 eV at +2, +0.40 eV at +1, +0.15 eV at 0, +0.11 eV at −1, −0.07 eV at −2 and −0.15 eV at −3. In that cell they and the perfect crystal were last relaxed with four k-points in place of one, which by itself changed their energies by up to 0.02 eV, except that a state with a trapped or a widely spread carrier kept one, and takes that change from a state without it. HSE06 wasn't run in that cell, and its energies at those charges are given the same changes. A still larger cell might move a level by up to as much again, either way. Any other charge takes the change of the nearest one that was repeated.", "As the Fermi level rises through the gap, the defect's charge goes from 0 to −1, then −2. (0/−1) lies 0.68 eV above the valence-band top and 0.84 eV below the conduction-band bottom. (−1/−2) lies 0.74 eV above the valence-band top and 0.77 eV below the conduction-band bottom. No positive state was found to be stable in the gap (though the crossing (+1/0) lies only 0.06 eV inside the valence band).", "Counting from the valence-band top, the study from r²SCAN+rVV10's energies, in HSE06's gap of 1.50 eV on r²SCAN's structure, has (+1/0) at 0.16 eV; (0/−1) at 0.76 eV; (−1/−2) at 0.99 eV.", "At a charge of −1, with four unpaired electrons and 49% of the atoms' spin on one Co, it has 6 Se at 2.38 to 2.59 Å, where W had 6 Se at 2.52 Å. At a charge of 0, with three unpaired electrons and 60% of the atoms' spin on one Co, it has 6 Se at 2.53 Å, where W had 6 Se at 2.52 Å. At a charge of −2, with five unpaired electrons and 50% of the atoms' spin on one Co, it has 6 Se at 2.51 to 2.54 Å, where W had 6 Se at 2.52 Å.", "In HSE06 some of the charge is in a band at a charge of +2, so that state is left out.", "The defect's own relaxation in HSE06 gained 0.09 eV at +1, 0.07 eV at 0, 0.05 eV at −1, 0.06 eV at −2 and 0.07 eV at −3.", "At a charge of −1 the defect can capture an electron from the conduction-band bottom, which frees 0.77 eV. The atoms then move, by 1.6 amu^½ Å in mass-weighted distance, and give 0.15 eV to phonons, so the emission peaks at 0.62 eV. By the forces that set off that motion, the phonons' mean energy is 27 meV, and so the Huang–Rhys factor is 5.5. That makes the band 0.15 eV wide at half its height in the cold, and 0.22 eV at 300 K. The two states' parabolas cross 0.64 eV up, which is the classical barrier to capture without light. Any error in HSE06's gap passes into these energies. Stiff modes rule the phonons' mean energy, so the Huang–Rhys factor is a lower bound. This isn't the light of a transition within Co's own d or f shells, which wasn't calculated. This hybrid's light, as it's calculated here, wasn't checked against measurement.", "Each layer's mean position in its plane was held, since in a supercell one defect can make whole layers slide, as it couldn't in a large crystal. Where Co has a partly filled d or f shell, its levels are less sure, since its starting structures and spins come from semilocal functionals, and a hybrid too can misplace such a shell.", "The charge −1 is stable by only 0.03 eV, which is within this method's error, so it may not be stable at all."], "on DD-RSH-CAM": ["Our DFT code then relaxed the perfect cell and 16 of the defect's structures in DD-RSH-CAM, on the same lattice but without dispersion forces. The perfect cell's atoms moved by up to 0.01 Å, which gained 0.02 eV, and the defect's structures were given the same moves beforehand. The valence-band top and the gap of 1.51 eV are DD-RSH-CAM's by our DFT code for the crystal's own cell, whose atoms were relaxed likewise, but on a k-mesh and with its symmetry kept. That widened the gap by 0.01 eV. DD-RSH-CAM's share of exact exchange falls from 100% at short range to 8% at long range, which is the inverse of the crystal's electronic permittivity, and is half way between at 0.4 Å. Where a band edge is made of d levels whose shell isn't full, DD-RSH-CAM's gap can be far too wide: by 1 to 3 eV in the monoxides from MnO to NiO (Liu et al., 2020, J. Phys.: Condens. Matter 32, 015502). In our tests it is 0.7 eV too wide in TiO₂, whose shell is empty, and in LiCoO₂, whose cobalt has no moment, it is 6.5 eV where HSE06 gives 4.2.", "At each structure's end our DFT code searched for a lower electronic state, with the net spin free. The atoms were held in that search, so it can miss a state that is lower only once they have moved. At a charge of +1 the state that counts is that search's, with two unpaired electrons, and lies 1.97 eV below the state with no net spin from which the search began, which is part of its gain on relaxing.", "At a charge of +1 the defect was also relaxed from the structure and spin that it has in HSE06, which gave no clearly lower state that it holds tightly. At a charge of 0 the defect was also relaxed from the structure and spin that it has in HSE06, which gave no clearly lower state that it holds tightly.", "With r²SCAN+rVV10, VASP also relaxed the states that are stable or nearly so in a larger supercell, of 114 atoms whose images lie 14.4 Å apart, and corrected them likewise. That changed their energies by +0.23 eV at +2, +0.40 eV at +1, +0.15 eV at 0, +0.11 eV at −1, −0.07 eV at −2 and −0.15 eV at −3. In that cell they and the perfect crystal were last relaxed with four k-points in place of one, which by itself changed their energies by up to 0.02 eV, except that a state with a trapped or a widely spread carrier kept one, and takes that change from a state without it. DD-RSH-CAM wasn't run in that cell, and its energies at those charges are given the same changes. A still larger cell might move a level by up to as much again, either way. Any other charge takes the change of the nearest one that was repeated.", "As the Fermi level rises through the gap, the defect's charge goes from 0 to −1, then −2, then −3. (0/−1) lies 0.53 eV above the valence-band top and 0.98 eV below the conduction-band bottom. (−1/−2) lies 0.83 eV above the valence-band top and 0.68 eV below the conduction-band bottom. (−2/−3) lies 1.50 eV above the valence-band top and 0.01 eV below the conduction-band bottom. No positive state was found to be stable in the gap (though the crossing (+1/0) lies only 0.22 eV inside the valence band).", "Counting from the valence-band top, the study from r²SCAN+rVV10's energies, in HSE06's gap of 1.5 eV, has (+1/0) at 0.16 eV; (0/−1) at 0.76 eV; (−1/−2) at 0.99 eV. That puts (+1/0) 1.34 eV, (0/−1) 0.74 eV and (−1/−2) 0.51 eV below HSE06's conduction-band bottom.", "At a charge of −1, with four unpaired electrons and 56% of the atoms' spin on one Co, it has 6 Se at 2.52 to 2.61 Å, where W had 6 Se at 2.52 Å. At a charge of 0, with three unpaired electrons and 78% of the atoms' spin on one Co, it has 6 Se at 2.55 to 2.60 Å, where W had 6 Se at 2.52 Å. At a charge of −2, with five unpaired electrons and 54% of the atoms' spin on one Co, it has 6 Se at 2.54 to 2.57 Å, where W had 6 Se at 2.52 Å. At a charge of −3, with four unpaired electrons and 64% of the atoms' spin on one Co, it has 6 Se at 2.52 to 2.59 Å, where W had 6 Se at 2.52 Å.", "In DD-RSH-CAM some of the charge is in a band at a charge of +2, so that state is left out.", "The defect's own relaxation in DD-RSH-CAM gained 2.02 eV at +1, 0.62 eV at 0, 0.52 eV at −1, 0.20 eV at −2 and 0.21 eV at −3.", "At a charge of −2 the defect can capture a hole from the valence-band top, which frees 0.83 eV. The atoms then move, by 1.3 amu^½ Å in mass-weighted distance, and give 0.03 eV to phonons, so the emission peaks at 0.80 eV. They relax too little within the cell for the phonons' energy to be told from noise, but by a classical estimate the band is 0.09 eV wide at half its height at 300 K. As it came, that energy is 20 meV, for a Huang–Rhys factor of 1.4, which is only for information. The two states' parabolas cross 5.7 eV up, which is the classical barrier to capture without light. Any error in DD-RSH-CAM's gap passes into these energies. This isn't the light of a transition within Co's own d or f shells, which wasn't calculated. With so little relaxation the barrier can't be told from noise either. This hybrid's light, as it's calculated here, wasn't checked against measurement.", "Each layer's mean position in its plane was held, since in a supercell one defect can make whole layers slide, as it couldn't in a large crystal. Where Co has a partly filled d or f shell, its levels are less sure, since its starting structures and spins come from semilocal functionals, and a hybrid too can misplace such a shell. That near the conduction-band bottom, and at so high a charge, (−2/−3) may not lie in the gap at all, given the error of the correction for the cell's size."]}, "run_times": ["HSE06 single point, with a search for lower states, in our DFT code (54 atoms): 453 s on 8 vCPUs (AMD EPYC).", "HSE06 relaxation, with a search for lower states, in our DFT code, 17 runs (54 atoms): 237 to 9,317 s each on 8 vCPUs (AMD EPYC, Intel Xeon).", "HSE06 band edges of the host in our DFT code, 2 runs (6 atoms): 6 to 14 s each on 16 vCPUs (Intel Xeon).", "HSE06 relaxation of the host's own cell in our DFT code (6 atoms): 26 s on 8 vCPUs (Intel Xeon).", "DD-RSH-CAM single point, with a search for lower states, in our DFT code (54 atoms): 849 s on 8 vCPUs (Intel Xeon).", "DD-RSH-CAM relaxation, with a search for lower states, in our DFT code, 17 runs (54 atoms): 337 to 30,182 s each on 8 vCPUs (AMD EPYC, Intel Xeon).", "DD-RSH-CAM band edges of the host in our DFT code, 2 runs (6 atoms): 10 to 19 s each on 16 vCPUs (Intel Xeon).", "DD-RSH-CAM relaxation of the host's own cell in our DFT code (6 atoms): 17 s on 8 vCPUs (Intel Xeon).", "HSE06 single point, with a search for lower states, in our DFT code (54 atoms): 23 s on one H100.", "DD-RSH-CAM single point, with a search for lower states, in our DFT code (54 atoms): 58 s on one H100.", "HSE06 single point of a reference in our DFT code, 2 runs (1 to 2 atoms): 16 to 239 s each on 8 vCPUs (AMD EPYC).", "r²SCAN+rVV10 single point, with a search for lower states, in our DFT code, 5 runs (54 atoms): 116 to 538 s each on 8 vCPUs (AMD EPYC, Intel Xeon).", "r²SCAN+rVV10 single point of a reference in our DFT code, 2 runs (1 to 2 atoms): 12 to 22 s each on 8 vCPUs (AMD EPYC, Intel Xeon)."]}